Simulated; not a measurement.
{"formula": "Mg2Pd8Bi", "space_group": "Immm", "property": "relaxed structure and formation energy", "method": {"name": "r²SCAN", "program": "dft", "known_error": "On alloys and other crystals with few anions or none in our tests, it missed measured formation enthalpies by 0.05 eV per atom and volumes by 1.5% on average. Its competing phases and elements may have used any of our builds. Put on one zero, their energies agreed within 0.13 meV per atom in nine of ten, but about one magnetic run in fifty ended in another state."}, "notes": ["A learned potential took the relaxation's first steps, and DFT finished it. No distortion of lower symmetry was looked for, except any that an order of spins or orbitals brings, so the crystal may be unstable against one.", "The values with spin–orbit coupling rest on a further run, with no atom moved. All the others leave it out. In our tests on four compounds of Pb, formation energies lay 0.12 eV per atom below measured enthalpies on average without the coupling, and 0.03 below with it.", "The hull is built from a list of measured and predicted phases of these elements, in the same method. Most of those were relaxed by a learned potential and then loosely by DFT, which in a few left the potential's cell as it was.", "In our tests the cohesive energies of 22 transition metals missed by 0.4 eV per atom on average, and a compound carries its elements' errors in proportion.", "Without spin–orbit coupling, which lowers free atoms of Tl, Pb, Bi and Po, the cohesive energy is too high.", "The states at the Fermi level are averaged over about 0.1 eV.", "A label such as Pd1 counts that element's sites, in the structure's order.", "The formation energy is relative to hcp Mg, fcc Pd (ferromagnetic in r²SCAN, unlike the real metal; the moments lower that metal by about 10 meV per Pd atom) and rhombohedral Bi."], "values": {"formation_energy_eV_per_atom": -0.348, "energy_above_hull_meV_per_atom": 85, "cohesive_energy_eV_per_atom": 3.85, "band_gap_eV": 0.0, "states_at_fermi_level_per_eV_per_atom": 0.33, "unenhanced_sommerfeld_coefficient_mJ_per_K2_per_mol_of_atoms": 0.78, "density_g_per_cm3": 10.04, "volume_Å3_per_atom": 16.67, "magnetic_order": "none", "formation_energy_with_spin_orbit_eV_per_atom": -0.327, "band_gap_with_spin_orbit_eV": 0.0, "states_at_fermi_level_with_spin_orbit_per_eV_per_atom": 0.34, "dimensions_of_bonding": 3, "is_polar": false, "nearest_neighbours_Å": {"Pd–Bi": 2.63, "Mg–Pd": 2.68, "Pd–Pd": 2.71}, "neighbours": {"Mg": "12 Pd at 2.68 to 2.97 Å [distorted anticuboctahedron]", "Pd1": "7 Pd (1 at 2.71, 2 at 2.87 and 4 at 3.09 Å), 2 Bi at 2.78 Å and 2 Mg at 2.87 Å", "Pd2": "8 Pd (2 at 2.73, 4 at 2.78 and 2 at 2.87 Å), 4 Mg at 2.97 Å and 2 Bi at 3.28 Å", "Pd3": "1 Bi at 2.63 Å, 3 Mg (2 at 2.68 and 1 at 2.71 Å) and 7 Pd at 2.73 to 3.17 Å", "Bi": "12 Pd (4 at 2.63, 4 at 2.78 and 4 at 3.28 Å) [distorted cuboctahedron]"}, "lowest_mixture_of_other_formulas": [{"formula": "MgPd6Bi", "space_group": "P4/mmm", "share_of_atoms": 0.727, "formation_energy_eV_per_atom": -0.375, "structure_is_from": "Alexandria"}, {"formula": "MgPd2", "space_group": "Pnma", "share_of_atoms": 0.273, "formation_energy_eV_per_atom": -0.587, "structure_is_from": "the Materials Project"}], "energy_above_that_mixture_meV_per_atom": 85}, "structure": {"cell": {"a": 4.527, "b": 5.926, "c": 13.671}, "sites": [["Mg", "4i", 0, 0, 0.1852], ["Pd", "4g", 0, 0.2289, 0], ["Pd", "4j", 0.5, 0, 0.3262], ["Pd", "8l", 0, 0.2674, 0.346], ["Bi", "2c", 0.5, 0.5, 0]], "relaxed_in": "r²SCAN", "before_relaxation": {"source": "a calculated one from the Alexandria database", "space_group": "Immm", "cell": {"a": 4.57, "b": 5.973, "c": 13.804}, "sites": [["Mg", "4i", 0, 0, 0.1848], ["Pd", "4g", 0, 0.229, 0], ["Pd", "4j", 0.5, 0, 0.3264], ["Pd", "8l", 0, 0.267, 0.3462], ["Bi", "2c", 0.5, 0.5, 0]]}}, "notes_on_the_results": {"notes": ["Another structure of this formula, one from Alexandria in space group C2/m, lies 59 meV per atom below the crystal. That structure has a formation energy of −0.407 eV per atom and 16.0 Å³ per atom, and is listed with 11 atoms in its primitive cell. On its own mesh of k-points, that structure's gap is zero in r²SCAN.", "No lower state came from starting with parallel spins."]}, "run_times": {"relaxation_and_ground_state": ["The learned potential PET-MAD, first guess at the structure, which DFT may not use (11 atoms): 13 s on 4 vCPUs (AMD EPYC).", "r²SCAN single point, 5 runs (11 atoms): from 11 s (48 k-points, spin-polarised) to 42 s (480 k-points) on 4 vCPUs (Intel Xeon), summing to 2.2 min.", "r²SCAN relaxation (11 atoms, 192 k-points, 5 steps): 9 s on 16 vCPUs (Intel Xeon).", "r²SCAN single point with band energies (11 atoms, 240 k-points, bands at 220 k-points): 14 s on 16 vCPUs (Intel Xeon).", "r²SCAN single point with density of states (11 atoms, 135 k-points, 1,080-point k-mesh for the density of states): 25 s on 16 vCPUs (Intel Xeon).", "r²SCAN+SOC single point with density of states (11 atoms, 135 k-points, 1,080-point k-mesh for the density of states): 52 s on 16 vCPUs (Intel Xeon).", "Together these used 37 vCPU-minutes."]}}